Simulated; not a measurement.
{"formula": "BiSb2Se4", "space_group": "Cmcm", "property": "plasma frequency and Fermi velocity", "method": {"name": "r²SCAN+rVV10", "program": "The DFT code and BoltzTraP2 26.3.1", "known_error": "In our tests on 28 metals, its plasma frequencies missed the measured ones by 13% in the median and were mostly too high, most of all in the magnets Fe and FeSn, at 1.7 and 2.6 times the measured."}, "notes": ["BoltzTraP2 interpolated the bands from 1776 irreducible k-points. The sums over the Fermi surface are at 300 K, without spin–orbit coupling. The plasma frequency is Drude's, unscreened. All electrons are taken to have one mean free path λ, which isn't calculated. Correlations that make electrons heavier are left out."], "values": {"plasma_frequency_eV": 3.14, "rms_fermi_velocity_1e5_m_per_s": 4.89, "resistivity_times_mean_free_path_1e-16_ohm_m2": 26.3, "lowest_plasma_frequency_eV": 2.68, "highest_plasma_frequency_eV": 3.64, "resistivity_times_mean_free_path_along_best_axis_1e-16_ohm_m2": 21.8, "resistivity_times_mean_free_path_along_worst_axis_1e-16_ohm_m2": 32.0}, "structure": {"cell": {"a": 4.134, "b": 13.321, "c": 13.884}, "sites": [["Bi", "4c", 0, 0.0999, 0.25], ["Sb", "8f", 0, 0.3641, 0.0577], ["Se", "4a", 0, 0, 0], ["Se", "4c", 0, 0.456, 0.25], ["Se", "8f", 0, 0.2718, 0.6217]], "relaxed_in": "r²SCAN+rVV10", "starting_structure": "a calculated one from the Alexandria database"}, "ground_state": {"method": "r²SCAN+rVV10", "program": "dft", "energy_above_hull_meV_per_atom": 106, "magnetic_order": "none"}, "notes_on_the_results": {"notes": ["The plasma frequency is 3.64 eV along a, 3.01 along b and 2.68 along c, with a root mean square of 3.14. On their own k-mesh, these sums have 0.43 states per eV and atom at the Fermi level.", "The resistivity times λ is 21.8 × 10⁻¹⁶ Ω m² along a, 27.1 along b and 32.0 along c, with a harmonic mean of 26.3."]}, "run_times": {"this_property": ["r²SCAN+rVV10 single point with band energies, 10 runs (14 atoms, 180 k-points): from 17 s (bands at 50 k-points) to 74 s (bands at 888 k-points) on 16 vCPUs (AMD EPYC), summing to 8.2 min.", "BoltzTraP2, band interpolation and Boltzmann transport, 5 runs (14 atoms, 5 bands): from 3 s (50 irreducible k-points) to 18 s (1,776 irreducible k-points) on 4 vCPUs (AMD EPYC), summing to 35 s.", "Together these used 2.2 vCPU-hours."]}}